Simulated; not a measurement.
{"formula": "HfTaAl6", "space_group": "P4/mmm", "property": "relaxed structure and formation energy", "method": {"name": "r²SCAN", "program": "dft", "known_error": "On alloys and other crystals with few anions or none in our tests, it missed measured formation enthalpies by 0.05 eV per atom and volumes by 1.5% on average. Its competing phases and elements may have used any of our builds. Put on one zero, their energies agreed within 0.13 meV per atom in nine of ten, but about one magnetic run in fifty ended in another state."}, "notes": ["A learned potential took the relaxation's first steps, and DFT finished it. No distortion of lower symmetry was looked for, except any that an order of spins or orbitals brings, so the crystal may be unstable against one.", "The values with spin–orbit coupling rest on a further run, with no atom moved. All the others leave it out.", "The hull is built from a list of measured and predicted phases of these elements, in the same method. Most of those were relaxed by a learned potential and then loosely by DFT, which in a few left the potential's cell as it was.", "In our tests the cohesive energies of 22 transition metals missed by 0.4 eV per atom on average, and a compound carries its elements' errors in proportion.", "The states at the Fermi level are averaged over about 0.1 eV.", "A label such as Al1 counts that element's sites, in the structure's order.", "The formation energy is relative to hcp Hf, bcc Ta and fcc Al.", "Our list of phases has no other structure of this formula, so none was compared."], "values": {"formation_energy_eV_per_atom": -0.396, "energy_above_hull_meV_per_atom": 8, "cohesive_energy_eV_per_atom": 4.88, "band_gap_eV": 0.0, "states_at_fermi_level_per_eV_per_atom": 0.2, "unenhanced_sommerfeld_coefficient_mJ_per_K2_per_mol_of_atoms": 0.47, "density_g_per_cm3": 6.64, "volume_Å3_per_atom": 16.31, "magnetic_order": "none", "formation_energy_with_spin_orbit_eV_per_atom": -0.395, "band_gap_with_spin_orbit_eV": 0.0, "states_at_fermi_level_with_spin_orbit_per_eV_per_atom": 0.19, "dimensions_of_bonding": 3, "is_polar": false, "nearest_neighbours_Å": {"Al–Al": 2.74, "Hf–Al": 2.74, "Ta–Al": 2.74}, "neighbours": {"Hf": "12 Al (4 at 2.74 and 8 at 2.95 Å) [cuboctahedron]", "Ta": "12 Al (4 at 2.74 and 8 at 2.88 Å) [cuboctahedron]", "Al1": "4 Ta at 2.74 Å and 8 Al at 2.88 Å [cuboctahedron]", "Al2": "4 Hf at 2.74 Å and 8 Al at 2.95 Å [cuboctahedron]", "Al3": "8 Al (4 at 2.74, 2 at 2.88 and 2 at 2.95 Å), 2 Ta at 2.88 Å and 2 Hf at 2.95 Å [cuboctahedron]"}, "shortest_distances_of_other_pairs_Å": {"Hf–Hf": 3.87, "Ta–Ta": 3.87}, "lowest_mixture_of_other_formulas": [{"formula": "HfAl3", "space_group": "I4/mmm", "share_of_atoms": 0.5, "formation_energy_eV_per_atom": -0.439, "structure_is_from": "the Materials Project"}, {"formula": "TaAl3", "space_group": "I4/mmm", "share_of_atoms": 0.5, "formation_energy_eV_per_atom": -0.369, "structure_is_from": "the Materials Project"}], "energy_above_that_mixture_meV_per_atom": 8}, "structure": {"cell": {"a": 3.872, "c": 8.702}, "sites": [["Hf", "1a", 0, 0, 0], ["Ta", "1d", 0.5, 0.5, 0.5], ["Al", "1b", 0, 0, 0.5], ["Al", "1c", 0.5, 0.5, 0], ["Al", "4i", 0, 0.5, 0.2552]], "relaxed_in": "r²SCAN", "before_relaxation": {"source": "a calculated one, made by putting other elements into a structure from the Materials Project or the Crystallography Open Database and relaxing it with the learned potential PET-OMat", "space_group": "P4/mmm", "cell": {"a": 3.904, "c": 8.725}, "sites": [["Hf", "1a", 0, 0, 0], ["Ta", "1d", 0.5, 0.5, 0.5], ["Al", "1b", 0, 0, 0.5], ["Al", "1c", 0.5, 0.5, 0], ["Al", "4i", 0, 0.5, 0.2552]]}}, "notes_on_the_results": {"notes": ["The relaxed crystal is itself among the listed phases, one built by analogy with a form of TiTaAl₆.", "No lower state came from starting with parallel or opposed spins."]}, "run_times": {"relaxation_and_ground_state": ["The learned potential PET-MAD, first guess at the structure, which DFT may not use (8 atoms): 16 s on 4 vCPUs (Intel Xeon).", "r²SCAN single point, 9 runs: from 5 s (8 atoms, 72 k-points, spin-polarised) to 15 s (16 atoms, 128 k-points, spin-polarised, light settings) on 4 vCPUs, summing to 87 s.", "r²SCAN relaxation (8 atoms, 294 k-points, 5 steps): 16 s on 4 vCPUs (Intel Xeon Platinum 8175M).", "r²SCAN single point with band energies (8 atoms, 384 k-points, bands at 164 k-points): 7 s on 4 vCPUs (AMD EPYC 9R45).", "r²SCAN single point with density of states (8 atoms, 144 k-points, 1,152-point k-mesh for the density of states): 15 s on 4 vCPUs (AMD EPYC).", "r²SCAN+SOC single point with density of states (8 atoms, 144 k-points, 1,152-point k-mesh for the density of states): 25 s on 4 vCPUs (Intel Xeon 6975P-C).", "Together these used 11 vCPU-minutes."]}}